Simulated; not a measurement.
{"formula": "SrAlVO5", "space_group": "C2/c", "property": "effective masses", "method": {"name": "r²SCAN without spin–orbit coupling or phonons, as the bare bands' conductivity masses, averaged over each edge's carriers at 300 K", "program": "The DFT code and BoltzTraP2 26.3.1"}, "notes": ["A carrier's mass is the harmonic mean over directions.", "The distance to the next band is the least at one k-point, among the states within 0.1 eV of the edge.", "A density-of-states mass gives the effective density of states at 300 K, and can lie under the conductivity mass where a band isn't parabolic.", "Coordinates of k are in the reciprocal axes of the conventional cell.", "The remaining notes are on the crystal's structure and ground state.", "In our tests on thirteen oxides of pentavalent V, the gap in r²SCAN was from 13% narrower than the measured one to 30% wider, and more often wider."], "caution": "Some of these results are doubtful; see the notes after them.", "values": {"electron_mass_mₑ": 3.1, "electron_masses_by_direction_mₑ": {"at 11° from [101]": 2.6, "along b": 3.1, "at 12° from [10−1]": 3.9}, "electron_density_of_states_mass_mₑ": 2.8, "effective_density_of_conduction_states_at_300_K_per_cm3": 1.2e+20, "conduction_bottom_at": "zone-boundary point k = (0, 1, 0)", "distance_to_the_next_conduction_band_eV": 0.21, "hole_mass_mₑ": 14, "hole_masses_by_direction_mₑ": {"at 8° from a": 11, "at 8° from the normal to the ab plane": 13, "along b": 20}, "hole_density_of_states_mass_mₑ": 22, "effective_density_of_valence_states_at_300_K_per_cm3": 2.5e+21, "valence_top_at": "near k = (0.06, 0, 0.36)", "distance_to_the_next_valence_band_eV": 0.0}, "structure": {"cell": {"a": 6.778, "b": 9.062, "c": 6.844, "beta": 111.2}, "sites": [["Sr", "4e", 0, 0.325, 0.25], ["Al", "4a", 0, 0, 0], ["V", "4e", 0, 0.6863, 0.25], ["O", "4e", 0, 0.0568, 0.25], ["O", "8f", 0.1007, 0.2011, 0.6068], ["O", "8f", 0.1877, 0.4262, 0.9165]], "relaxed_in": "r²SCAN", "starting_structure": "a calculated one from the Alexandria database"}, "ground_state": {"method": "r²SCAN", "program": "dft", "energy_above_hull_meV_per_atom": 72, "magnetic_order": "none"}, "notes_on_the_results": {"on_the_method": {"known_error": "We have no test on bands as narrow as its electrons' and holes', whose masses depend strongly on the functional, and whose real carriers often hop as small polarons."}}, "run_times": {"this_property": ["r²SCAN single point with band energies, 5 runs (16 atoms, 48 k-points): from 8 s (bands at 88 k-points) to 16 s (bands at 320 k-points) on 16 vCPUs, summing to 55 s.", "r²SCAN single point with band energies (16 atoms, 48 k-points, bands at 1 k-point): 8 s on 4 vCPUs (AMD EPYC).", "BoltzTraP2, band interpolation and Boltzmann transport (16 atoms, 8 bands, 399 irreducible k-points): 7 s on 4 vCPUs (AMD EPYC).", "Together these used 16 vCPU-minutes."]}}